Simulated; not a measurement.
{"formula": "La4CO2S", "space_group": "P2/m", "property": "relaxed structure and formation energy", "method": {"name": "r²SCAN", "program": "dft", "known_error": "On compounds other than oxides and halides in our tests, it missed measured formation enthalpies by 0.06 eV per atom and volumes by 1.6% on average. Its competing phases and elements may have used any of our builds. Put on one zero, their energies agreed within 0.13 meV per atom in nine of ten, but about one magnetic run in fifty ended in another state."}, "notes": ["A learned potential took the relaxation's first steps, and DFT finished it. No distortion of lower symmetry was looked for, except any that an order of spins or orbitals brings, so the crystal may be unstable against one.", "The hull is built from a list of measured and predicted phases of these elements, in the same method. Most of those were relaxed by a learned potential and then loosely by DFT, which in a few left the potential's cell as it was.", "The states at the Fermi level are averaged over about 0.1 eV.", "A label such as La1 counts that element's sites, in the structure's order.", "Our list of phases has no other structure of this formula, so none was compared."], "structure": {"cell": {"a": 6.55, "b": 3.85, "c": 6.775, "beta": 109.66}, "sites": [["La", "2m", 0.2666, 0, 0.7747], ["La", "2n", 0.2591, 0.5, 0.238], ["C", "1a", 0, 0, 0], ["O", "1e", 0.5, 0.5, 0], ["O", "1g", 0.5, 0, 0.5], ["S", "1f", 0, 0.5, 0.5]], "relaxed_in": "r²SCAN", "before_relaxation": {"source": "a calculated one from the Alexandria database", "space_group": "P2/m", "cell": {"a": 6.567, "b": 3.853, "c": 6.766, "beta": 109.64}, "sites": [["La", "2m", 0.2658, 0, 0.7739], ["La", "2n", 0.2583, 0.5, 0.2378], ["C", "1a", 0, 0, 0], ["O", "1e", 0.5, 0.5, 0], ["O", "1g", 0.5, 0, 0.5], ["S", "1f", 0, 0.5, 0.5]]}}, "values": {"formation_energy_eV_per_atom": -2.155, "energy_above_hull_meV_per_atom": 91, "cohesive_energy_eV_per_atom": 6.15, "band_gap_eV": 0.0, "states_at_fermi_level_per_eV_per_atom": 0.34, "unenhanced_sommerfeld_coefficient_mJ_per_K2_per_mol_of_atoms": 0.81, "density_g_per_cm3": 6.52, "volume_Å3_per_atom": 20.11, "magnetic_order": "none", "dimensions_of_bonding": 3, "is_polar": false, "nearest_neighbours_Å": {"La–O": 2.61, "La–C": 2.68, "La–S": 2.83}, "neighbours": {"La1": "3 O (2 at 2.61 and 1 at 2.78 Å), 1 C at 2.68 Å, 2 S at 2.83 Å and 1 La at 3.52 Å [LaO₃CS₂ octahedron, angles 85 to 95°]", "La2": "3 O (1 at 2.61 and 2 at 2.73 Å), 2 C at 2.71 Å and 1 S at 2.84 Å [LaO₃C₂S octahedron, angles 86 to 94°]", "C": "6 La (2 at 2.68 and 4 at 2.71 Å)", "O1": "6 La at 2.61 Å", "O2": "6 La (4 at 2.73 and 2 at 2.78 Å)", "S": "6 La (4 at 2.83 and 2 at 2.84 Å)"}, "lowest_mixture_of_other_formulas": [{"formula": "La2O2S", "space_group": "P-3m1", "share_of_atoms": 0.625, "formation_energy_eV_per_atom": -3.46, "structure_is_from": "the Materials Project"}, {"formula": "La2C", "space_group": "R-3m", "share_of_atoms": 0.375, "formation_energy_eV_per_atom": -0.223, "structure_is_by_analogy": true}], "energy_above_that_mixture_meV_per_atom": 91}, "notes_on_the_results": {"notes": ["Through its 1 C, 3 O and 2 S, La1 shares edges with 12 La, and corners with 6 La (La–O/C/S–La 180°). Through its 2 C, 3 O and 1 S, La2 shares edges with 12 La, and corners with 6 La (La–O/C/S–La 180°).", "The formation energy is relative to double hcp La, graphite, O₂ molecules and orthorhombic S₈.", "No lower state came from starting with parallel spins. The first, coarse run had moments, which died in the relaxation."]}, "run_times": {"relaxation_and_ground_state": ["The learned potential PET-MAD, first guess at the structure, which DFT may not use (8 atoms): 14 s on 4 vCPUs (AMD EPYC).", "r²SCAN single point, 4 runs (8 atoms): from 10 s (54 k-points, spin-polarised) to 24 s (224 k-points, spin-polarised, light settings) on 4 vCPUs (AMD EPYC), summing to 67 s.", "r²SCAN single point (8 atoms, 560 k-points): 10 s on 16 vCPUs (AMD EPYC).", "r²SCAN relaxation, 3 runs (8 atoms): from 15 s (240 k-points, spin-polarised, 5 steps) to 40 s (560 k-points, 4 steps) on 16 vCPUs, summing to 74 s.", "r²SCAN single point with band energies (8 atoms, 280 k-points, bands at 401 k-points): 12 s on 16 vCPUs (AMD EPYC).", "Together these used 31 vCPU-minutes."]}}